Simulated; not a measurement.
{"formula": "LiMoO2(AsO4)", "space_group": "P2_1", "property": "relaxed structure and formation energy", "method": {"name": "r²SCAN", "program": "dft", "known_error": "On oxides and halides in our tests, it missed measured formation enthalpies by 0.07 eV per atom and volumes by 1% on average. Its competing phases and elements may have used any of our builds. Put on one zero, their energies agreed within 0.13 meV per atom in nine of ten, but about one magnetic run in fifty ended in another state."}, "notes": ["A learned potential took the relaxation's first steps, and DFT finished it. No distortion of lower symmetry was looked for, except any that an order of spins or orbitals brings, so the crystal may be unstable against one.", "The hull is built from a list of measured and predicted phases of these elements, in the same method. Most of those were relaxed by a learned potential and then loosely by DFT, which in a few left the potential's cell as it was.", "In our tests the cohesive energies of 22 transition metals missed by 0.4 eV per atom on average, and a compound carries its elements' errors in proportion.", "A label such as Li1 counts that element's sites, in the structure's order.", "The formation energy is relative to bcc Li, bcc Mo, black As (not its usual form) and O₂ molecules.", "The gap in r²SCAN is typically 20 to 30% too narrow, by our tests."], "values": {"formation_energy_eV_per_atom": -1.854, "energy_above_hull_meV_per_atom": 19, "cohesive_energy_eV_per_atom": 4.87, "band_gap_eV": 2.85, "gap_is_direct": true, "least_direct_gap_eV": 2.85, "density_g_per_cm3": 4.01, "volume_Å3_per_atom": 12.59, "magnetic_order": "none", "dimensions_of_bonding": 3, "is_polar": true, "nearest_neighbours_Å": {"As–O": 1.67, "Mo–O": 1.68, "Li–O": 1.95}, "neighbours": {"Li1": "5 O (4 at 1.96 to 2.06 and 1 at 2.64 Å) [distorted LiO₅ trigonal bipyramid; 1 more O at 3.15 Å]", "Li2": "5 O (4 at 1.95 to 2.06 and 1 at 2.35 Å)", "Mo1": "6 O (2 at 1.68 to 1.73 and 4 at 1.98 to 2.34 Å, the nearest two 104° apart) [MoO₆ octahedron, uneven bonds, angles 72 to 104°]", "Mo2": "6 O (2 at 1.71 and 4 at 1.96 to 2.21 Å, the nearest two 102° apart) [MoO₆ octahedron, uneven bonds, angles 73 to 102°]", "As1 and As2": "4 O at 1.67 to 1.71 Å [AsO₄ tetrahedron, angles 103 to 116°]", "O1 and O12": "1 Mo at 1.71 Å and 1 Li at 1.95 to 1.96 Å", "O2": "1 Mo at 1.73 Å and 2 Li at 2.01 and 2.06 Å", "O3 and O11": "1 As at 1.70 to 1.71 Å and 1 Mo at 1.96 to 1.98 Å (As–O–Mo 123 to 136°)", "O4, O5 and O7": "1 As at 1.67 to 1.69 Å, 1 Li at 1.96 to 2.02 Å and 1 Mo at 2.15 to 2.34 Å", "O6": "1 As at 1.70 Å, 1 Mo at 2.02 Å and 1 Li at 2.06 Å", "O8": "1 As at 1.70 Å, 1 Mo at 1.99 Å (As–O–Mo 139°) and 1 Li at 2.64 Å", "O9": "1 Mo at 1.68 Å", "O10": "1 As at 1.67 Å, 1 Mo at 2.10 Å and 1 Li at 2.35 Å"}, "shortest_distances_of_other_pairs_Å": {"Li–Mo": 3.0, "Li–Li": 3.4}, "lowest_mixture_of_other_formulas": [{"formula": "LiAsO3", "space_group": "R-3", "share_of_atoms": 0.556, "formation_energy_eV_per_atom": -1.716, "structure_is_from": "the Materials Project"}, {"formula": "MoO3", "space_group": "P2_1/c", "share_of_atoms": 0.444, "formation_energy_eV_per_atom": -2.069, "structure_is_from": "the Materials Project"}], "energy_above_that_mixture_meV_per_atom": 19}, "measured": ["Measured at 298 K: a = 5.117 Å, b = 8.561 Å, c = 10.309 Å and β = 94.63° (Hajji et al., Acta Crystallographica C, 2004; COD 2014117). The relaxed volume is 0.7% larger. In the measured cell, the relaxed fractional coordinates put the farthest atom 0.36 Å from its measured place.", "Measured on LiMoO2AsO4 (Pna21): density 4.43 g/cm³ (X-ray density).", "Measured on LiMoO2AsO4 (Pna21): density 4.35 g/cm³ (directly measured density).", "Measured: volume 12.50 Å³/atom (298 K, diffraction)."], "structure": {"cell": {"a": 5.148, "b": 8.54, "c": 10.349, "beta": 94.89}, "sites": [["Li", "2a", -0.0163, 0, 0.377], ["Li", "2a", 0.2931, 0.3217, 0.8943], ["Mo", "2a", 0.1198, 0.6412, 0.3383], ["Mo", "2a", 0.3204, 0.1553, 0.1507], ["As", "2a", 0.1605, 0.9233, 0.8902], ["As", "2a", 0.3711, 0.29, 0.4599], ["O", "2a", 0.034, 0.1125, 0.2163], ["O", "2a", 0.0711, 0.2943, 0.726], ["O", "2a", 0.109, 0.9685, 0.729], ["O", "2a", 0.1217, 0.3612, 0.0592], ["O", "2a", 0.1657, 0.1494, 0.4973], ["O", "2a", 0.2338, 0.0989, 0.9624], ["O", "2a", 0.2494, 0.4714, 0.4825], ["O", "2a", 0.3331, 0.786, 0.454], ["O", "2a", 0.3444, 0.6157, 0.2316], ["O", "2a", 0.394, 0.7915, 0.9291], ["O", "2a", 0.4501, 0.2738, 0.3047], ["O", "2a", 0.4924, 0.985, 0.1743]], "relaxed_in": "r²SCAN", "before_relaxation": {"source": "a measured one from the Crystallography Open Database", "space_group": "P2_1", "cell": {"a": 5.117, "b": 8.561, "c": 10.309, "beta": 94.63}, "sites": [["Li", "2a", 0.045, 0, 0.395], ["Li", "2a", 0.321, 0.322, 0.904], ["Mo", "2a", 0.1151, 0.6513, 0.3348], ["Mo", "2a", 0.3217, 0.1624, 0.1565], ["As", "2a", 0.1579, 0.9285, 0.8923], ["As", "2a", 0.3822, 0.3082, 0.4643], ["O", "2a", 0.037, 0.1179, 0.2255], ["O", "2a", 0.069, 0.3001, 0.7368], ["O", "2a", 0.113, 0.9763, 0.7321], ["O", "2a", 0.1301, 0.3667, 0.0621], ["O", "2a", 0.1801, 0.1665, 0.5074], ["O", "2a", 0.233, 0.0994, 0.9684], ["O", "2a", 0.245, 0.4862, 0.4837], ["O", "2a", 0.32, 0.8103, 0.4487], ["O", "2a", 0.357, 0.626, 0.233], ["O", "2a", 0.388, 0.7938, 0.9319], ["O", "2a", 0.455, 0.2857, 0.3076], ["O", "2a", 0.498, 0.9933, 0.1821]]}}, "notes_on_the_results": {"notes": ["Through its 5 O, Li1 shares edges with 2 Mo, and corners with 1 Li (Li–O–Li 113°), 1 Mo and 3 As. Through its 5 O, Li2 shares a face with 1 Mo, and corners with 1 Li (Li–O–Li 113°), 2 Mo and 3 As. Through its 6 O, Mo1 shares edges with 2 Li, and corners with 1 Li and 4 As. Through its 6 O, Mo2 shares a face with 1 Li, and corners with 2 Li and 4 As. Through its 4 O, each As shares corners with 3 Li and 4 Mo.", "The MoO₃ in the mixture lies 28 meV per atom below a measured form, which is in space group Pnma (COD 9014987).", "Another structure of this formula, a measured one (COD 1527734) in space group Pna2_1, lies 1 meV per atom below the crystal, which counts as a tie, and its volume is about 9% smaller.", "The relaxed crystal is itself among the listed phases, one from the Materials Project, and the Materials Project or the COD lists a sample in its space group.", "No moments survive from a start with parallel spins.", "The band gap is direct, at the zone-boundary point k = (0, 0, 0.5). Here k is in the reciprocal axes of the conventional cell."]}, "run_times": {"relaxation_and_ground_state": ["The learned potential PET-MAD, first guess at the structure, which DFT may not use (36 atoms): 26 s on 4 vCPUs (AMD EPYC).", "r²SCAN single point, 2 runs (36 atoms): 81 s (90 k-points) and 1.8 min (24 k-points, spin-polarised) on 4 vCPUs (Intel Xeon).", "r²SCAN relaxation (36 atoms, 24 k-points, 13 steps): 4.3 min on 4 vCPUs (Intel Xeon Platinum 8259CL).", "r²SCAN single point with band energies, 3 runs (36 atoms, 24 k-points): from 36 s (bands at 10 k-points) to 4.2 min (bands at 75 k-points) on 4 vCPUs (Intel Xeon), summing to 5.5 min.", "Together these used 54 vCPU-minutes."]}}